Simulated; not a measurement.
{"formula": "La12ZrCo7", "space_group": "R-3", "property": "orbital make-up of the electronic states", "method": {"name": "r²SCAN, with Löwdin's projections of the states", "program": "our DFT code", "known_error": "In our tests on 61 crystals, our DFT code and VASP agreed within 0.05 eV on a centre and 1 point on a share nine times in ten, but another choice of orbitals often changes a share by 10 to 60% of itself, and typically moves a centre by 0.1 eV, or by 0.3 for an early metal's d and 0.7 for a metal's p."}, "notes": ["Our DFT code projects the states on free atoms' orbitals, made orthogonal by Löwdin's method, and our own script averages over energy, so counts and shares are approximate.", "A shell's centre is the mean energy of the middle 80% of its filled states, over all its element's atoms, and its marks are the means around their 10% and 90% points. Its count includes its share of the bonds, so a formally empty shell has one too.", "Energies are from the Fermi level, and states are counted down to −12 eV, or −17 for La 5d and Zr 4d. A shell may have gaps between its marks, so its centre is a mean and needn't be a level. Weight in a distant band can pull a mark far out, and the centre too.", "Densities of states are of both spins, and are converged to about 5%, except beside narrow peaks and in dips. Those at the Fermi level are averaged over about 0.1 eV, so beside a steep edge they take in its tail.", "The rest of the states lies in shells that aren't named, such as most elements' outer s, or in no orbital, as between the atoms. Most metals' empty p shells aren't projected on, so their neighbours' counts and shares take in part of that weight.", "The d shell of La is wide enough to take in part of the neighbours' states, so its weight in the filled states and at the Fermi level can be too high.", "The f shell of La is empty in the free atom, so its count is mixed in from other states, and its weight in the filled states and at the Fermi level depends much on the projection.", "The remaining notes are on the crystal's structure and ground state.", "r²SCAN puts the magnetic metals Cr, Fe and Co too low in energy beside many of their compounds, so one that has been made can seem unstable, most of all where that element is among its competing phases."], "caution": "The crystal's structure or ground state is in some doubt; see the notes after the results.", "values": {"filled_shells": {"La 5d": {"electrons_per_atom": 2.3, "centre_eV": -1.57, "lower_mark_eV": -2.9, "upper_mark_eV": -0.3}, "La 4f": {"electrons_per_atom": 0.2, "centre_eV": -1.33, "lower_mark_eV": -2.4, "upper_mark_eV": -0.3}, "Zr 4d": {"electrons_per_atom": 3.1, "centre_eV": -2.31, "lower_mark_eV": -3.3, "upper_mark_eV": -0.5}, "Co 3d": {"electrons_per_atom": 7.9, "centre_eV": -1.66, "lower_mark_eV": -2.4, "upper_mark_eV": -0.9}}, "states_at_the_fermi_level_per_eV_per_atom": 0.99, "mean_states_per_eV_per_atom_in_ranges_from_the_fermi_level": {"−1.5 to 0 eV": 1.34, "−0.3 to 0 eV": 0.8, "0 to 0.3 eV": 1.05, "0 to 1.5 eV": 1.3}, "shares_at_the_fermi_level_percent": {"La 5d": 57, "Co 3d": 16, "La 4f": 6, "Zr 4d": 5, "the rest": 16}, "states_at_the_fermi_level_per_eV_per_atom_of_its_element": {"La 5d": 0.95, "La 4f": 0.096, "Zr 4d": 0.96, "Co 3d": 0.45}}, "structure": {"cell": {"a": 14.669, "c": 8.999}, "sites": [["La", "18f", -0.0037, 0.4284, 0.3375], ["La", "18f", 0.0465, 0.1645, 0.2958], ["Zr", "3a", 0, 0, 0], ["Co", "3b", 0, 0, 0.5], ["Co", "18f", 0.0464, 0.1824, 0.9028]], "relaxed_in": "r²SCAN", "starting_structure": "a calculated one from the Alexandria database"}, "ground_state": {"method": "r²SCAN", "program": "our DFT code", "energy_above_hull_meV_per_atom": 117, "magnetic_order": "antiferromagnetic"}, "notes_on_the_results": {"notes": ["Within 1.5 eV of the Fermi level the density of states, per eV and atom and averaged over about 0.1 eV, is highest (2.84) at −1.45 eV. It stays above half of that from −2.28 to −1.07 eV, which reaches beyond those 1.5 eV. Within 1.5 eV of the Fermi level it is lowest (0.70) at −0.40 eV.", "The remaining notes are on the crystal's structure and ground state.", "DFT often gives a metal weak moments that the real one lacks, so this one's may not be real."]}, "run_times": {"this_property": ["Our DFT code, r²SCAN single point with density of states (40 atoms, 4×4×4 k-mesh, 7×7×7 k-mesh for the density of states, spin-polarised): 17 min on 32 vCPUs (AMD EPYC)."]}}